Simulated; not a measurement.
{"formula": "Cu6OF11", "space_group": "P1", "property": "band gap and magnetic moments under pressure", "method": {"name": "r²SCAN, from cells of slightly less and more volume with the shape and atoms relaxed, at 0 K", "program": "dft", "known_error": "In our tests of r²SCAN on nine mostly stiff crystals without moments, the gap's dE/d ln V was on average 1.0 eV from the measured one and its dE/dP 7 meV per GPa, though a soft crystal's error per GPa can be many times that, and those tests say nothing of a magnet's slopes."}, "notes": ["The remaining notes are on the crystal's structure and ground state.", "r²SCAN can choose the wrong magnetic order, or give one to a crystal that really has none."], "caution": "The crystal's structure or ground state is in some doubt; see the notes after the results.", "values": {"gap_slope_with_pressure_meV_per_GPa": -14.8, "gap_slope_with_log_volume_eV": 1.36, "least_direct_gap_slope_with_log_volume_eV": null, "log_moment_slope_with_log_volume": 0.13, "hydrostatic_bulk_modulus_GPa": 91.6}, "structure": {"cell": {"a": 3.2, "b": 4.571, "c": 13.791, "alpha": 88.78, "beta": 89.32, "gamma": 84.12}, "sites": [["Cu", "1a", 0, 0, 0], ["Cu", "1a", 0.0083, 0.0267, 0.6598], ["Cu", "1a", 0.4614, 0.4699, 0.5067], ["Cu", "1a", 0.4932, 0.4896, 0.1688], ["Cu", "1a", 0.5101, 0.5096, 0.8312], ["Cu", "1a", 0.9861, 0.9791, 0.3376], ["O", "1a", 0.4981, 0.2209, 0.6119], ["F", "1a", 0.0144, 0.7207, 0.568], ["F", "1a", 0.0328, 0.7004, 0.2357], ["F", "1a", 0.0506, 0.722, 0.898], ["F", "1a", 0.4416, 0.7569, 0.4033], ["F", "1a", 0.4544, 0.7809, 0.0671], ["F", "1a", 0.4876, 0.8046, 0.7309], ["F", "1a", 0.5318, 0.1977, 0.2702], ["F", "1a", 0.5442, 0.2195, 0.9334], ["F", "1a", 0.9333, 0.2601, 0.4388], ["F", "1a", 0.9527, 0.2787, 0.1016], ["F", "1a", 0.9715, 0.2951, 0.7677]], "relaxed_in": "r²SCAN", "starting_structure": "a calculated one from the Materials Project"}, "ground_state": {"method": "r²SCAN", "program": "dft", "energy_above_hull_meV_per_atom": 39, "band_gap_eV": 0.18, "magnetic_order": "antiferromagnetic"}, "notes_on_the_results": {"notes": ["With 1% less and more volume (steps of 0.01 in ln V), and the shape and atoms relaxed, in the same magnetic order, the pressure changes by +0.95 and −0.89 GPa, which is a bulk modulus of 91.6 GPa. Each 1% of volume changes a by 0.43%, b by 0.45% and c by 0.17%, and the angles too.", "The r²SCAN gap changes by −12 meV when squeezed and by +15 meV when stretched, so dE/d ln V is 1.36 eV and dE/dP is −14.8 meV per GPa.", "The least direct gap is given no slope, since the cell folds the bands of a smaller one.", "The integral of the spin density's size, which is 0.33 μB per atom, changes by −0.12% when squeezed and by +0.13% when stretched, so d ln m/d ln V is 0.13.", "The remaining notes are on the crystal's structure and ground state.", "Without a U, the gap in r²SCAN of a compound with moments on an open d shell can be several times too narrow."]}, "run_times": {"this_property": ["r²SCAN relaxation in a fixed cell, 11 runs (36 atoms, 112 k-points, spin-polarised): from 72 s (1 step) to 6.3 min (6 steps) on 16 vCPUs, summing to 38 min.", "r²SCAN single point with band energies, 3 runs (36 atoms, 112 k-points, bands at 167 k-points, spin-polarised): 1.9 to 5.6 min each on 16 vCPUs, summing to 11 min.", "Together these used 13 vCPU-hours."]}}